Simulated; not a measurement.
{"title": "Ni dissolved in TiSi₂", "series": ["Guests in TiSi₂, between the sites", "Guests in TiSi₂, on the Si site", "Guests in TiSi₂, on the Ti site", "Ni in silicides, between the sites", "Ni in silicides, on a metal's site", "Ni in silicides, on a non-metal's site"], "method": "Plane-wave PAW DFT in our DFT code, in a neutral periodic cell of the ideal crystal, of fixed size, at 0 K, with no zero-point energy or spin–orbit coupling. The learned potential PET-OMat-S 1.0 proposed starting structures, and gives none of the values. r²SCAN relaxed them with quicker settings: a 2×2×2 k-mesh, a smearing of 0.2 eV, coarser grids, larger cores for a host's late metals, and plane waves that fade out around 390 eV. r²SCAN's energies are single points at those structures, on a 6×6×5 mesh (interpolated from a coarser one) with that cutoff at 510 eV and a search for lower electronic and magnetic states, and are extrapolated from a smearing of 0.1 eV to none. PBEsol, RPBE and optB86b-vdW gave single points on the coarse mesh, with spin only where r²SCAN has moments and with those structures stretched to each one's own lattice, and take r²SCAN's correction for the mesh.", "definitions": "A solution energy is that of putting one guest atom in the crystal, and is positive where that costs energy. The guest comes from face-centred cubic Ni, whose atoms' moments, in μB, are 0.7 in r²SCAN, 0.6 in PBEsol, 0.7 in RPBE and 0.6 in optB86b-vdW. A removed host atom goes to a reservoir at either of two limits. Each is where the host meets that pure element (hexagonal close-packed Ti; diamond-cubic Si) or, if that comes first, where the other element's vacancies cost nothing. Each method has its own limits, which are named as in r²SCAN. These are outer bounds, which ignore antisites, the host's other compounds and any that the guest would form. A relaxation volume is by how much the defect would swell the crystal at a fixed shape (which the bulk modulus also assumes), from the cell's pressure. The strain energy is roughly what that swelling would take off the solution energy, and hasn't been taken off. A route's highest saddle includes the making of any vacancy, and so is its activation energy in equilibrium, along its easiest direction. Routes and sites that aren't listed aren't compared, and may be lower.", "known_errors": "These solution energies haven't been checked against measurements. Interstitials' barriers in compounds haven't been checked against measurements. In compounds, activation energies were on average 51% off the measured ones, and 9 of 10 were too high. That misses our mark for the values. In tests, a final mesh 1.6 times as dense moved 9 solution energies by 0.03 eV on average (0.9% of their size, and 0.06 eV at most). Cells of twice the size moved 15 solution energies by 0.05 eV on average (1.4% of their size, and 0.19 eV at most). VASP in our DFT code's place moved 9 solution energies by 0.01 eV on average (0.3% of their size, and 0.03 eV at most).", "doubts": ["Some of these results are doubtful; see the notes after them."], "host": {"name": "TiSi₂", "structure": "the C54 phase", "space_group": "Fddd (70)", "r²SCAN lattice constants, Å": [4.779, 8.227, 8.523], "r²SCAN bulk modulus, GPa": 151, "supercell": "96 sites, at least 11.85 Å from their images", "formation energy, eV per atom": {"r²SCAN": -0.53, "PBEsol": -0.67, "RPBE": -0.52, "optB86b-vdW": -0.55}, "r²SCAN mean Bader charges, e": {"Ti": 1.25, "Si": -0.62}, "r²SCAN chemical potentials, in eV from the pure elements'": {"Ti-rich": {"Ti": 0.0, "Si": -0.79}, "Si-rich": {"Ti": -1.59, "Si": 0.0}}}, "sites": {"on the Ti site": {"solution energy, eV": {"against pure Ti": {"r²SCAN": 2.29, "PBEsol": 2.08, "RPBE": 1.97, "optB86b-vdW": 2.08}, "Ti-rich": {"r²SCAN": 2.29, "PBEsol": 2.08, "RPBE": 1.97, "optB86b-vdW": 2.08}, "Si-rich": {"r²SCAN": 0.7, "PBEsol": 0.07, "RPBE": 0.42, "optB86b-vdW": 0.43}}, "agreement": "r²SCAN, PBEsol, RPBE and optB86b-vdW put its value against pure Ti from 1.97 to 2.29 eV, a spread of 14% of r²SCAN's value.", "in r²SCAN": {"guest's nearest atoms' distances, Å": {"Si": [2.5, 2.5, 2.5, 2.5, 2.8, 2.8, 2.8, 2.8, 2.85, 2.86], "Ti": [3.21, 3.21, 3.21, 3.21]}, "guest's Bader charge, e": -0.16, "guest's Bader volume, Å³": 12.9, "guest's moment, μB": 0.0, "relaxation volume, Å³": -5.2, "those distances in the perfect crystal, Å": {"Si": [2.55, 2.55, 2.55, 2.55, 2.74, 2.74, 2.74, 2.74, 2.78, 2.78], "Ti": [3.19, 3.19, 3.19, 3.19]}, "guest's distance from the site, Å": 0.0, "largest move of a host atom, Å": 0.08, "strain energy of the fixed cell, eV": 0.01, "atoms around the guest (x y z from it, Å)": "Si -1.16 -0.73 -2.08; Si 1.17 0.73 -2.08; Si -1.16 0.73 2.08; Si 1.17 -0.73 2.08; Si -2.43 1.38 -0.03; Si -2.43 -1.38 0.03; Si 2.44 -1.38 -0.03; Si 2.44 1.38 0.03; Si 0.00 -2.85 0.00; Si 0.00 2.86 0.00; Ti 1.19 -2.08 -2.14; Ti -1.19 2.08 -2.14; Ti -1.19 -2.08 2.14; Ti 1.19 2.08 2.14"}}, "on the Si site": {"solution energy, eV": {"against pure Si": {"r²SCAN": 1.18, "PBEsol": 1.34, "RPBE": 1.0, "optB86b-vdW": 1.09}, "Ti-rich": {"r²SCAN": 0.38, "PBEsol": 0.33, "RPBE": 0.23, "optB86b-vdW": 0.27}, "Si-rich": {"r²SCAN": 1.18, "PBEsol": 1.34, "RPBE": 1.0, "optB86b-vdW": 1.09}}, "agreement": "r²SCAN, PBEsol, RPBE and optB86b-vdW put its value against pure Si from 1.00 to 1.34 eV, a spread of 29% of r²SCAN's value.", "in r²SCAN": {"guest's nearest atoms' distances, Å": {"Si": [2.43, 2.43, 2.47, 2.66, 2.66, 3.14, 3.14], "Ti": [2.6, 2.6, 2.73, 2.73, 2.84]}, "guest's Bader charge, e": -0.55, "guest's Bader volume, Å³": 13.3, "guest's moment, μB": 0.0, "relaxation volume, Å³": 1.0, "those distances in the perfect crystal, Å": {"Si": [2.52, 2.52, 2.67, 2.79, 2.79, 3.19, 3.19, 3.19, 3.19], "Ti": [2.55, 2.55, 2.74, 2.74, 2.78]}, "guest's distance from the site, Å": 0.04, "largest move of a host atom, Å": 0.16, "strain energy of the fixed cell, eV": 0.0, "atoms around the guest (x y z from it, Å)": "Si 1.12 0.56 -2.08; Si -1.12 0.56 2.08; Si 0.00 2.47 0.00; Ti -1.20 -0.77 -2.17; Ti 1.20 -0.77 2.18; Si 2.27 -1.40 -0.04; Si -2.27 -1.40 0.04; Ti 2.41 1.30 0.01; Ti -2.41 1.30 0.00; Ti 0.00 -2.84 0.00; Si -1.18 1.98 -2.13; Si 1.18 1.98 2.13; Si 1.18 -2.11 -2.14; Si -1.18 -2.11 2.14"}}, "added, as an interstitial": {"solution energy, eV": {"r²SCAN": 0.42, "PBEsol": 0.56, "RPBE": 0.51, "optB86b-vdW": 0.47}, "agreement": "r²SCAN, PBEsol, RPBE and optB86b-vdW put it from 0.42 to 0.56 eV, a spread of 33% of r²SCAN's value.", "in r²SCAN": {"form": "The guest lies off the sites, 1.62 Å from the nearest.", "guest's nearest atoms' distances, Å": {"Si": [2.06, 2.06, 2.14, 2.14], "Ti": [2.55, 2.55]}, "guest's Bader charge, e": -2.03, "guest's Bader volume, Å³": 15.5, "guest's moment, μB": 0.0, "relaxation volume, Å³": 15.8, "atoms around the guest (x y z from it, Å)": "Si -1.55 -0.83 1.06; Si 1.55 0.85 1.06; Si 0.10 -1.55 -1.47; Si -0.10 1.55 -1.47; Ti 1.20 -2.09 0.83; Ti -1.20 2.09 0.83; Ti -2.38 -0.01 -1.30; Ti 2.38 0.01 -1.30; Ti 0.00 0.00 2.96", "strain energy of the fixed cell, eV": 0.09}}}, "compared": {"Ti-rich": {"lowest of these sites": {"r²SCAN": "Si site", "PBEsol": "Si site", "RPBE": "Si site", "optB86b-vdW": "Si site"}, "each route's highest saddle over the guest on its lowest site, eV": {"as an interstitial": {"r²SCAN": 1.92, "PBEsol": 2.13, "RPBE": 2.02, "optB86b-vdW": 1.99}, "by Ti vacancies": {"r²SCAN": 9.7, "PBEsol": 9.57, "RPBE": 8.95, "optB86b-vdW": 9.29}, "by Si vacancies": {"r²SCAN": 2.07, "PBEsol": 2.31, "RPBE": 1.96, "optB86b-vdW": 2.08}}, "lowest of these routes": {"r²SCAN": "as an interstitial", "PBEsol": "as an interstitial", "RPBE": "by Si vacancies", "optB86b-vdW": "as an interstitial"}}, "Si-rich": {"lowest of these sites": {"r²SCAN": "interstitial", "PBEsol": "Ti site", "RPBE": "Ti site", "optB86b-vdW": "Ti site"}, "each route's highest saddle over the guest on its lowest site, eV": {"as an interstitial": {"r²SCAN": 1.88, "PBEsol": 2.39, "RPBE": 1.82, "optB86b-vdW": 1.83}, "by Ti vacancies": {"PBEsol": 5.81, "RPBE": 5.66, "optB86b-vdW": 5.82}, "by Si vacancies": {"r²SCAN": 3.62, "PBEsol": 4.58, "RPBE": 3.31, "optB86b-vdW": 3.57}}, "lowest of these routes": {"r²SCAN": "as an interstitial", "PBEsol": "as an interstitial", "RPBE": "as an interstitial", "optB86b-vdW": "as an interstitial"}}}, "notes_on_the_results": {"doubts": ["The route by Ti vacancies has doubts, which its own record lists."]}, "run_times": ["r²SCAN relaxation of the perfect supercell, in our DFT code (96 atoms): 31 s on 16 vCPUs (AMD EPYC).", "r²SCAN single points at the full cutoff, on the fine mesh with a search for lower electronic states, and on the coarse mesh, in our DFT code, 5 runs (96 to 97 atoms): 463 to 652 s each on 16 vCPUs (AMD EPYC).", "single points in PBEsol, RPBE, optB86b-vdW, in our DFT code, 4 runs (96 to 97 atoms): 70 to 150 s each on 8 vCPUs (AMD EPYC).", "relaxations of a reference crystal or molecule in each functional, in our DFT code, 8 runs (1 to 8 atoms): 6 to 113 s each on 8 vCPUs (AMD EPYC).", "a search for single sites' forms with the learned potential PET-OMat-S 1.0, which only proposes structures, 2 runs (96 atoms): 32 to 36 s each on 4 vCPUs (AMD EPYC, Intel Xeon).", "r²SCAN relaxations of one site, in our DFT code, 2 runs (96 atoms): 91 to 105 s each on 8 vCPUs (AMD EPYC).", "a search for forms and paths with the learned potential PET-OMat-S 1.0, which only proposes structures (97 atoms): 352 s on 8 vCPUs (AMD EPYC).", "a stretch of the search for the lowest path, which is many r²SCAN relaxations and elastic bands, in our DFT code (97 atoms): 1,150 s on 16 vCPUs (AMD EPYC)."]}